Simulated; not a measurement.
{"formula": "La5AuS4", "space_group": "C2/m", "property": "plasma frequency and Fermi velocity", "method": {"name": "r²SCAN+rVV10", "program": "The DFT code and BoltzTraP2 26.3.1", "known_error": "In our tests on 28 metals, its plasma frequencies missed the measured ones by 13% in the median and were mostly too high, most of all in the magnets Fe and FeSn, at 1.7 and 2.6 times the measured."}, "notes": ["BoltzTraP2 interpolated the bands from 1667 irreducible k-points. The sums over the Fermi surface are at 300 K, without spin–orbit coupling. The plasma frequency is Drude's, unscreened. All electrons are taken to have one mean free path λ, which isn't calculated. Correlations that make electrons heavier are left out."], "structure": {"cell": {"a": 14.041, "b": 4.162, "c": 10.331, "beta": 119.75}, "sites": [["La", "2a", 0, 0, 0], ["La", "4i", 0.2028, 0, 0.809], ["La", "4i", 0.3944, 0, 0.6034], ["Au", "2c", 0, 0, 0.5], ["S", "4i", 0.2018, 0, 0.2953], ["S", "4i", 0.4021, 0, 0.1001]], "relaxed_in": "r²SCAN+rVV10", "starting_structure": "a calculated one from the Alexandria database"}, "values": {"plasma_frequency_eV": 2.44, "rms_fermi_velocity_1e5_m_per_s": 2.86, "resistivity_times_mean_free_path_1e-16_ohm_m2": 26.0, "lowest_plasma_frequency_eV": 1.91, "highest_plasma_frequency_eV": 2.81, "resistivity_times_mean_free_path_along_best_axis_1e-16_ohm_m2": 20.8, "resistivity_times_mean_free_path_along_worst_axis_1e-16_ohm_m2": 37.2}, "ground_state": {"method": "r²SCAN+rVV10", "program": "dft", "energy_above_hull_meV_per_atom": 47, "magnetic_order": "none"}, "notes_on_the_results": {"notes": ["The plasma frequency is 2.81 eV along b, 2.52 at 2° from a and 1.91 at 2° from the normal to the ab plane, with a root mean square of 2.44. On their own k-mesh, these sums have 0.73 states per eV and atom at the Fermi level.", "The resistivity times λ is 20.8 × 10⁻¹⁶ Ω m² along b, 24.7 along a and 37.2 normal to the ab plane, with a harmonic mean of 26.0."]}, "run_times": {"this_property": ["r²SCAN+rVV10 single point with band energies, 7 runs (10 atoms, 200 k-points): from 11 s (bands at 85 k-points) to 65 s (bands at 1,667 k-points) on 16 vCPUs (AMD EPYC), summing to 3.1 min.", "BoltzTraP2, band interpolation and Boltzmann transport, 4 runs (10 atoms): from 2 s (5 bands, 85 irreducible k-points) to 11 s (6 bands, 1,667 irreducible k-points) on 4 vCPUs (Intel Xeon), summing to 18 s.", "Together these used 51 vCPU-minutes."]}}